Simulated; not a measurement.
{"formula": "LaCu4Zn8", "space_group": "I4/mmm", "property": "Bader charges", "method": {"name": "r²SCAN, with Bader's analysis of the density", "program": "our DFT code", "known_error": "In our tests on over 100 crystals, our DFT code's and VASP's mean charges of an element differed by 0.01 e in the median, and by about 0.3 e at most, in perchlorates, where our DFT code's match a calculation with all the electrons."}, "notes": ["Sites are numbered by element in the order of the structure's list, and are given only where an element's atoms differ by 0.05 e or more.", "A Bader charge is not an oxidation state: in a salt it's usually smaller, and in an alloy it also counts how the atoms share the space.", "Our own script averages the atoms' charges, and gives any maximum of the density on a bond between two like atoms of a non-metal or metalloid to those atoms.", "Electrons between the atoms, as in an electride, count as an atom's unless the density has a maximum there."], "structure": {"cell": {"a": 8.899, "c": 4.86}, "sites": [["La", "2a", 0, 0, 0], ["Cu", "8f", 0.25, 0.25, 0.25], ["Zn", "8i", 0.353, 0, 0], ["Zn", "8j", 0.2711, 0.5, 0]], "relaxed_in": "r²SCAN", "starting_structure": "a calculated one from the Alexandria database"}, "values": {"mean_charges_e": {"La": 1.4, "Cu": -0.29, "Zn": -0.03}, "charges_of_unlike_sites_e": {"Zn1": 0.01, "Zn2": -0.06}, "mean_basin_volumes_Å3": {"La": 21.0, "Cu": 13.7, "Zn": 14.6}}, "ground_state": {"method": "r²SCAN", "program": "our DFT code", "energy_above_hull_meV_per_atom": 47, "magnetic_order": "none"}, "run_times": {"this_property": ["Our DFT code, r²SCAN single point with Bader charges (13 atoms, 500 k-points): 44 s on 4 vCPUs (AMD EPYC)."]}}